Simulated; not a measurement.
{"formula": "FeOSe", "space_group": "P2_1/c", "property": "surface energy and work function", "of": {"face": "(0 1 0)", "terminations": ["OSe, with Fe at 0.47 Å beneath it as cut", "OSe, with Fe at 0.47 Å beneath it as cut"]}, "method": {"name": "r²SCAN on a slab", "program": "dft"}, "notes": ["The cut breaks 6.4 Fe–O (2.18 Å) and 6.4 Fe–Se (2.44 Å) bonds per nm², for the two new faces together.", "The slab's two sides end in the same planes, but their atoms may lie differently, so its energy and stress are their means, and any pair of numbers has one for each.", "The slab is bare and stoichiometric. A learned potential (PET-OMat) chose its cut and starting positions, from which r²SCAN relaxed it.", "The remaining notes are on the crystal's structure and ground state.", "r²SCAN can choose the wrong magnetic order, or give one to a crystal that really has none."], "caution": "The crystal's structure or ground state is in some doubt; see the notes after the results.", "structure": {"cell": {"a": 5.741, "b": 5.471, "c": 5.617, "beta": 104.6}, "sites": [["Fe", "4e", 0.206, 0.0194, 0.2331], ["O", "4e", 0.1501, 0.1094, 0.8492], ["Se", "4e", 0.3221, 0.5995, 0.1756]], "relaxed_in": "r²SCAN", "starting_structure": "a calculated one from the Alexandria database", "slab": {"atoms": 24, "thickness_A": 10.9, "surface_cell": {"a": 5.62, "b": 5.74, "gamma": 104.6}}}, "values": {"mean_surface_energy_J_per_m2": null, "work_function_eV": null}, "ground_state": {"method": "r²SCAN", "program": "dft", "energy_above_hull_meV_per_atom": 460, "magnetic_order": "antiferromagnetic"}, "notes_on_the_results": {"notes": ["The relaxed slab lies lower in energy than the crystal, so it has found another structure. So its figures are unreliable, and none is given as a value.", "The remaining notes are on the crystal's structure and ground state.", "Without a U, the gap in r²SCAN of a compound with moments on an open d shell can be several times too narrow."], "on_the_method": {"known_error": "None applies, since it gives no value."}}, "run_times": {"this_property": ["The learned potential PET-OMat, first guess at the structure, which DFT may not use (12 atoms): 9 s on 4 vCPUs (AMD EPYC).", "The learned potential PET-OMat, screening and relaxations of candidate slabs, 3 runs (at most 96 atoms): from 56 s (1 face) to 7.1 min (13 faces) on 16 vCPUs (AMD EPYC), summing to 9.1 min.", "r²SCAN relaxation in a fixed cell, 3 runs (spin-polarised, cell with vacuum): from 65 s (24 atoms, 49 k-points, 5 steps) to 14 min (36 atoms, 42 k-points, 38 steps) on 16 vCPUs (AMD EPYC), summing to 26 min.", "r²SCAN single point, 6 runs (spin-polarised): from 62 s (12 atoms, 1,200 k-points) to 2.7 min (36 atoms, 80 k-points, cell with vacuum) on 16 vCPUs (AMD EPYC), summing to 9.5 min.", "r²SCAN single point with band energies (24 atoms, 100 k-points, bands at 38 k-points, spin-polarised, cell with vacuum): 1.9 min on 16 vCPUs (AMD EPYC).", "Together these used 12 vCPU-hours.", "These runs were for 3 cuts of its faces together."]}}